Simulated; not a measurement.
{"material": "amorphous SiO₂/largely crystalline HfO₂ with an oxide layer of La, at 10.9×10¹⁴ cations/cm²", "family": "thinner and thicker dipole layers between amorphous silica and largely crystalline hafnia", "design": {"dopant": "La", "codopant": null, "share": 50, "cations": 12}, "added_cations_1e14_per_cm2": {"La": 10.88}, "method": "Learned potentials made this structure. NEP89 quenched the two films, and PET-MAD relaxed them, and then, with every mass set to 25 u, melted the middle of the stack at 5000 K, held it at 3200 K for 4.5 ps, cooled it to 1400 K in 9 ps and then to 100 K, and relaxed it. r²SCAN at 500 eV (PAW, Γ point, dipole correction) then relaxed it for up to 12 steps, towards 0.12 eV/Å. Atoms tagged 0 stayed where the potentials put them, and those tagged 2 moved as one body. The undoped stacks' and crystalline oxides' values were calculated beforehand in the DFT code, with the same PAW files. A threshold shift is the vacuum step of a blank, which is the same stack with a layer of HfO₂, less this stack's. The blank's layer has as many cations as this one. What HSE06 adds to the blank is taken from a blank with eight. No cell was tested for whether bonds still join the silica to the hafnia.", "check_against_measurements": "At this dose the method failed its check. With La, Al and Y, mean shifts from the blank were 0.37 V off, where predicting no shift gives 0.29, though the three came out in the measured order. From the stack with no layer, which wasn't the check's zero, they were 0.20 V off. The measured values were interpolated or scaled from other doses, and the other elements and quantities are unchecked at this one. Measured with La alone, in other stacks: −55 mV for each 10¹⁴/cm² (Suarez-Segovia et al., IEEE Electron Device Letters), and −0.35 V from a cap of unknown dose (Sato et al., VLSI Symposium 2008).", "limits": "There is no silicon channel, gate metal or fixed charge, and the layer was put at the interface by hand. The potentials have no explicit long-range electrostatics. PET-MAD's energies favour large dipoles more than r²SCAN's do, so it probably exaggerates differences between layers. The slab's free faces can set its gap. The melt's height is fixed by an assumed volume for each oxide, which the added thickness mostly repeats.", "note": "This is one small glass. Its step scatters from glass to glass by 0.6 to 1.2 V, depending on the layer, so only the mean of many is a prediction. A state's shares are as the DFT code divides it among the atoms, and another division would give other shares.", "zero_of_the_shifts": "The blank only adds HfO₂ to HfO₂, which should shift nothing, yet its vacuum step lies 0.41 ± 0.05 V from that of the stack with no layer, for an unknown cause. So the zero of these shifts is unsure by about that much, and those from the blank were mostly more negative than the measured ones.", "threshold_shift_of_all_cells_V": {"mean": -0.911, "standard_error": 0.063, "cells": 128, "mean_from_the_stack_with_no_layer": -0.501}, "r2SCAN": {"vacuum_step_hafnia_less_silica_eV": -1.064, "slab_gap_eV": 4.196, "highest_filled_state_shares": {"Si": 0.0, "O": 0.95, "Hf": 0.03, "La": 0.02}, "lowest_empty_state_shares": {"Si": 0.02, "O": 0.46, "Hf": 0.07, "La": 0.45}, "threshold_shift_V": -0.55, "largest_force_left_eV_per_angstrom": 0.078, "dopants": {"La": {"effective_coordination_number": 5.42, "oxygen_bond_angstrom": 2.433, "share_of_its_oxygens_on_Si": 0.42, "share_of_its_oxygens_on_Hf": 0.55}}, "Si_O_Si_bridges": 42, "oxygens_on_one_Si": 13, "O_O_bonds": 0}, "structure_from_the_learned_potentials": {"cell_angstrom": [10.5, 10.5, 31.0], "elements": "Si O Si O O Si Si O Si O O O O Si O Si O O O O Si O Si O O Si Si Si O O O O Si O O Si O O O Si O O O Si O Si O O O O O O O Si Si O O O O O O O Si Si Si O Si O O Si O O Hf Hf Hf Hf Hf O O O Hf Hf O Hf Hf O O O O O O Hf O O O O O O Hf Hf O Hf O O O O O O Hf O O O Hf O Hf O Hf Hf O O O O O Hf O Hf O O O O O Hf Hf O Hf Hf O O O O O O O O O La La La O O La O O O O La La La O O O La O O La O La O La O O O O La", "tags": "111100101001000000000101111000010101001010100010101100110001111111110011222122222111221121121212111112121112121222121121221212121221122121112122111111111111111111111111111111", "positions_angstrom": [[7.233, 4.817, 9.136], [2.295, 5.207, 13.036], [9.017, 4.965, 11.61], [1.933, 0.46, 11.214], [0.617, 8.298, 5.837], [5.634, 7.336, 8.518], [4.592, 3.155, 15.989], [6.863, 6.361, 8.967], [4.363, 9.632, 13.428], [8.092, 10.269, 7.914], [0.619, 5.64, 5.973], [5.079, 7.863, 9.927], [3.835, 1.949, 5.347], [0.667, 4.243, 6.803], [4.625, 6.351, 7.692], [8.202, 0.136, 6.319], [4.425, 3.103, 7.588], [7.179, 9.641, 5.507], [0.771, 4.534, 8.401], [8.822, 2.155, 8.548], [4.677, 1.736, 8.427], [4.773, 5.112, 12.067], [8.435, 2.931, 7.181], [2.743, 8.804, 9.486], [2.119, 8.369, 18.141], [3.219, 5.524, 11.752], [2.6, 1.835, 10.856], [1.352, 7.004, 6.433], [7.817, 1.752, 6.196], [5.42, 7.312, 5.346], [9.778, 3.491, 6.481], [3.919, 7.288, 16.347], [3.579, 0.453, 5.99], [4.666, 0.736, 13.702], [2.006, 3.444, 6.37], [3.752, 8.374, 10.674], [9.753, 10.49, 5.839], [1.272, 7.04, 8.066], [3.088, 7.162, 11.574], [5.799, 8.831, 5.912], [5.732, 2.564, 12.044], [2.869, 7.014, 5.884], [0.23, 5.2, 10.953], [7.788, 0.97, 8.962], [6.238, 1.427, 8.751], [0.658, 9.84, 6.335], [5.999, 4.12, 9.947], [2.009, 0.063, 5.78], [0.295, 8.462, 10.24], [0.725, 9.852, 7.944], [8.094, 0.554, 10.457], [4.263, 9.41, 11.819], [3.978, 0.544, 7.568], [3.627, 3.347, 6.193], [6.81, 9.536, 15.218], [9.621, 3.824, 12.684], [5.976, 8.555, 7.505], [4.214, 4.76, 5.594], [7.401, 4.099, 7.704], [5.929, 9.714, 16.564], [7.63, 0.42, 14.838], [1.337, 2.818, 10.426], [5.974, 4.109, 11.547], [1.207, 4.402, 9.953], [4.583, 2.223, 13.115], [8.663, 2.629, 18.903], [1.213, 8.512, 8.933], [8.538, 4.655, 10.057], [4.566, 9.791, 5.429], [4.319, 6.324, 6.089], [8.97, 6.438, 12.245], [2.726, 4.933, 10.317], [6.709, 4.404, 24.123], [9.296, 2.651, 25.221], [4.046, 9.653, 25.214], [2.296, 4.626, 20.169], [9.298, 9.651, 25.219], [8.149, 0.904, 25.647], [5.3, 6.152, 23.638], [2.578, 6.153, 23.834], [1.462, 4.404, 24.125], [5.341, 5.978, 21.392], [9.925, 7.697, 17.506], [9.577, 10.145, 14.544], [9.295, 6.15, 25.221], [5.34, 4.407, 25.598], [9.289, 7.949, 21.191], [0.491, 9.932, 15.913], [0.089, 7.906, 25.587], [4.077, 1.08, 21.119], [9.132, 4.557, 21.02], [1.462, 7.904, 24.118], [1.39, 0.577, 21.867], [8.148, 4.404, 25.649], [3.93, 0.241, 18.425], [0.089, 4.399, 25.595], [0.802, 9.603, 19.9], [3.133, 2.446, 15.966], [2.077, 7.906, 20.238], [10.252, 9.936, 21.623], [3.589, 9.166, 20.607], [6.711, 7.899, 24.119], [10.088, 3.103, 15.537], [2.575, 2.656, 23.837], [6.403, 2.687, 19.949], [1.863, 4.705, 18.106], [1.974, 2.666, 19.852], [0.051, 2.646, 23.639], [5.19, 2.638, 21.572], [7.83, 6.15, 23.827], [6.349, 6.14, 19.703], [5.296, 2.662, 23.638], [6.712, 0.904, 24.119], [2.575, 9.655, 23.826], [0.135, 9.579, 17.893], [5.338, 0.905, 25.586], [5.32, 9.778, 21.467], [2.419, 0.722, 19.937], [8.149, 7.897, 25.647], [1.326, 4.716, 21.931], [7.825, 2.656, 23.833], [2.899, 7.908, 25.644], [9.122, 0.981, 21.219], [4.046, 2.655, 25.224], [9.031, 5.185, 17.577], [1.46, 0.904, 24.12], [9.984, 9.125, 12.982], [2.899, 0.902, 25.645], [6.486, 0.955, 22.015], [0.048, 9.655, 23.634], [5.34, 7.904, 25.59], [8.814, 6.532, 16.103], [8.301, 2.756, 20.849], [2.898, 4.407, 25.654], [4.047, 6.154, 25.223], [10.267, 6.08, 21.598], [5.298, 9.65, 23.631], [7.514, 5.107, 15.271], [3.591, 6.502, 20.165], [6.521, 4.345, 22.01], [0.055, 6.149, 23.64], [4.938, 3.257, 14.336], [0.089, 0.899, 25.593], [7.822, 9.651, 23.837], [3.148, 2.464, 12.354], [8.081, 7.804, 19.265], [1.018, 3.195, 13.783], [1.697, 6.515, 16.75], [0.87, 6.262, 19.918], [0.023, 6.399, 15.052], [4.757, 8.129, 18.242], [4.08, 4.25, 21.115], [6.806, 6.913, 17.123], [4.725, 4.676, 16.513], [8.096, 8.5, 15.24], [6.726, 0.816, 18.288], [5.492, 6.347, 15.048], [10.173, 0.109, 11.167], [6.306, 9.458, 19.704], [10.042, 1.249, 13.498], [5.775, 8.945, 14.038], [0.504, 7.12, 12.602], [6.056, 7.871, 21.925], [5.87, 2.417, 16.702], [8.065, 3.038, 14.256], [3.122, 9.228, 14.316], [2.984, 0.121, 16.376], [1.277, 0.828, 18.033], [6.897, 4.513, 17.981], [8.77, 10.028, 18.318], [1.24, 7.89, 22.037], [7.337, 4.513, 12.282], [3.839, 1.862, 9.83], [0.218, 3.069, 17.804]]}, "structure_after_r2SCAN": {"cell_angstrom": [10.5, 10.5, 31.0], "elements": "Si O Si O O Si Si O Si O O O O Si O Si O O O O Si O Si O O Si Si Si O O O O Si O O Si O O O Si O O O Si O Si O O O O O O O Si Si O O O O O O O Si Si Si O Si O O Si O O Hf Hf Hf Hf Hf O O O Hf Hf O Hf Hf O O O O O O Hf O O O O O O Hf Hf O Hf O O O O O O Hf O O O Hf O Hf O Hf Hf O O O O O Hf O Hf O O O O O Hf Hf O Hf Hf O O O O O O O O O La La La O O La O O O O La La La O O O La O O La O La O La O O O O La", "tags": "111100101001000000000101111000010101001010100010101100110001111111110011222122222111221121121212111112121112121222121121221212121221122121112122111111111111111111111111111111", "positions_angstrom": [[7.192, 4.811, 9.119], [2.244, 5.272, 13.041], [8.934, 4.95, 11.555], [1.914, 0.433, 11.123], [0.617, 8.298, 5.837], [5.634, 7.336, 8.518], [4.246, 3.201, 15.807], [6.863, 6.361, 8.967], [4.185, 9.702, 13.296], [8.092, 10.269, 7.914], [0.619, 5.64, 5.973], [5.072, 7.854, 9.921], [3.835, 1.949, 5.347], [0.667, 4.243, 6.803], [4.625, 6.351, 7.692], [8.202, 0.136, 6.319], [4.425, 3.103, 7.588], [7.179, 9.641, 5.507], [0.771, 4.534, 8.401], [8.822, 2.155, 8.548], [4.677, 1.736, 8.427], [4.704, 5.151, 12.036], [8.435, 2.931, 7.181], [2.754, 8.803, 9.394], [1.755, 8.392, 17.936], [3.146, 5.557, 11.737], [2.54, 1.827, 10.782], [1.352, 7.004, 6.433], [7.817, 1.752, 6.196], [5.42, 7.312, 5.346], [9.778, 3.491, 6.481], [3.561, 7.329, 16.091], [3.579, 0.453, 5.99], [4.537, 0.785, 13.615], [2.006, 3.444, 6.37], [3.726, 8.387, 10.608], [9.753, 10.49, 5.839], [1.272, 7.04, 8.066], [3.053, 7.19, 11.525], [5.799, 8.831, 5.912], [5.64, 2.595, 11.983], [2.869, 7.014, 5.884], [0.18, 5.16, 10.945], [7.788, 0.97, 8.962], [6.238, 1.427, 8.751], [0.658, 9.84, 6.335], [5.913, 4.148, 9.885], [2.009, 0.063, 5.78], [0.309, 8.444, 10.221], [0.725, 9.852, 7.944], [8.047, 0.566, 10.462], [4.2, 9.485, 11.693], [3.978, 0.544, 7.568], [3.627, 3.347, 6.193], [6.583, 9.539, 15.085], [9.498, 3.81, 12.625], [5.976, 8.555, 7.505], [4.214, 4.76, 5.594], [7.401, 4.099, 7.704], [5.694, 9.72, 16.423], [7.39, 0.433, 14.695], [1.268, 2.779, 10.337], [5.881, 4.141, 11.482], [1.163, 4.379, 9.949], [4.452, 2.264, 13.017], [8.201, 2.659, 18.719], [1.214, 8.507, 8.911], [8.499, 4.586, 10.012], [4.566, 9.791, 5.429], [4.319, 6.324, 6.089], [8.88, 6.45, 12.109], [2.671, 4.916, 10.325], [6.236, 4.438, 23.861], [8.823, 2.685, 24.96], [3.573, 9.687, 24.952], [1.899, 4.654, 19.966], [8.825, 9.685, 24.957], [7.676, 0.938, 25.385], [4.827, 6.186, 23.377], [2.105, 6.187, 23.572], [0.989, 4.438, 23.864], [4.934, 6.014, 21.128], [9.571, 7.698, 17.28], [9.332, 10.137, 14.362], [8.822, 6.184, 24.959], [4.867, 4.441, 25.336], [8.857, 7.979, 20.921], [0.246, 9.883, 15.705], [-0.384, 7.94, 25.326], [3.661, 1.079, 20.859], [8.711, 4.591, 20.771], [0.989, 7.938, 23.856], [0.94, 0.596, 21.612], [7.675, 4.438, 25.388], [3.518, 0.211, 18.188], [-0.384, 4.433, 25.334], [0.396, 9.604, 19.669], [2.78, 2.514, 15.631], [1.68, 7.928, 20.013], [9.797, 9.962, 21.361], [3.199, 9.164, 20.389], [6.238, 7.933, 23.858], [9.842, 3.096, 15.435], [2.102, 2.69, 23.576], [5.938, 2.743, 19.706], [1.511, 4.68, 17.913], [1.586, 2.684, 19.671], [-0.422, 2.68, 23.378], [4.722, 2.661, 21.312], [7.357, 6.184, 23.566], [5.934, 6.194, 19.445], [4.824, 2.696, 23.376], [6.24, 0.938, 23.858], [2.102, 9.688, 23.564], [-0.205, 9.569, 17.666], [4.865, 0.939, 25.325], [4.917, 9.807, 21.216], [1.994, 0.735, 19.705], [7.676, 7.931, 25.385], [0.879, 4.747, 21.693], [7.352, 2.69, 23.571], [2.426, 7.942, 25.383], [8.692, 1.032, 20.987], [3.573, 2.689, 24.962], [8.678, 5.207, 17.397], [0.987, 0.938, 23.858], [9.792, 9.115, 12.833], [2.426, 0.936, 25.383], [6.061, 1.013, 21.756], [-0.425, 9.689, 23.372], [4.867, 7.938, 25.329], [8.503, 6.501, 15.868], [7.82, 2.811, 20.673], [2.425, 4.441, 25.393], [3.574, 6.188, 24.962], [9.84, 6.123, 21.333], [4.825, 9.684, 23.369], [7.207, 5.064, 15.09], [3.195, 6.516, 19.933], [6.11, 4.354, 21.746], [-0.418, 6.183, 23.379], [4.762, 3.324, 14.213], [-0.384, 0.933, 25.332], [7.349, 9.685, 23.576], [3.03, 2.507, 12.26], [7.697, 7.835, 18.952], [0.88, 3.206, 13.767], [1.373, 6.5, 16.586], [0.479, 6.285, 19.668], [-0.244, 6.337, 14.878], [4.363, 8.183, 18.011], [3.647, 4.298, 20.94], [6.471, 6.917, 16.844], [4.33, 4.713, 16.354], [7.867, 8.505, 15.061], [6.402, 0.853, 18.114], [5.145, 6.33, 14.833], [10.146, 0.123, 11.084], [5.926, 9.482, 19.483], [9.898, 1.242, 13.379], [5.535, 8.94, 13.928], [0.4, 7.147, 12.5], [5.635, 7.897, 21.693], [5.442, 2.423, 16.586], [7.865, 3.011, 14.095], [2.864, 9.347, 14.08], [2.612, 0.175, 16.141], [0.885, 0.857, 17.825], [6.521, 4.543, 17.771], [8.438, 10.052, 18.066], [0.793, 7.915, 21.788], [7.246, 4.544, 12.192], [3.819, 1.873, 9.81], [-0.204, 3.095, 17.707]]}, "run_times": ["melt and quench of 2 cells with the learned potential PET-MAD, 64 runs (174 atoms): 2,395 to 6,739 s each on 4 vCPUs (AMD EPYC, Intel Xeon).", "r²SCAN relaxation, 128 runs (174 atoms): 139 to 1,175 s each on 16 vCPUs (AMD EPYC, Intel Xeon).", "HSE06 single point, 4 runs (174 atoms): 492 to 1,382 s each on 16 vCPUs (AMD EPYC, Intel Xeon)."]}